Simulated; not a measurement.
{"material": "amorphous Hf₀.₇Ga₀.₃O₁.₃₅N₀.₃₄ on 4H-SiC", "family": "amorphous insulators on GaN and silicon carbide", "design": {"channel": "4H-SiC", "host": "Hf", "guest": "Ga", "share": 0.3, "nitrogen": 0.2}, "what": "one cell of amorphous Hf₀.₇Ga₀.₃O₁.₃₅N₀.₃₄", "formula": "Ga12Hf28N14O53", "method": "Quenched from the melt with the learned potential PET-MAD, which also gave the vibrations, and relaxed with its cell in r²SCAN (our DFT code). The gap with vibrations is from one snapshot, so its difference from the gap at rest is noisy. A gap is at Γ. It passes over one filled level for every 20 anions, and up to as many empty ones that are spread over fewer than ten atoms. The optical permittivity is from r²SCAN in VASP.", "check_against_measurements": {"summary": "Barriers for holes were compared with 18 photoemission values from three groups, mostly of simple oxides on GaN. A change of insulator within one group's values was 0.63 eV off, against 1.03 eV for predicting no change, but among the metal oxides alone it was hardly better than predicting no change. Barriers for electrons failed the same check (1.6 eV off, no better than no change), and oxynitrides, the interface's own dipole and the other properties are unchecked.", "properties": {"barrier for holes": {"bar": "missed, with an error in a change of 0.63 eV, where 0.5 was allowed and predicting no change gives 1.03", "least_change_taken_as_resolved": "0.65 eV"}}, "failed": {"barrier for electrons": "an error in a change of 1.63 eV, against a bar of 0.50 and 1.60 for predicting no change"}}, "known_limit": "Against 12 measured cases on GaN and SiC, ten of this method's conduction edges were within about 0.8 eV, as often high as low. MgO's was about 3 eV too low, and that of an oxide of Al and Ti 1.5 eV too high. So a change in the barrier for electrons between insulators was no better than predicting none.", "caveats": ["By our own rule, a cell is partly crystallised if its cations' strongest Bragg peak is over half a perfect crystal's. Glassy ones have 0.15 to 0.4 of it, and some lie between.", "The hybrid's gaps of these glasses can miss those of real films by about 2 eV either way. Silica's is 9.9 eV against a measured 8.9 (Afanas'ev and Stesmans, 2000), and MgO's barriers on GaN are 2.3 eV for holes and 0.1 for electrons, against a measured 1.2 and 2.8 (Supardan and colleagues, 2019)."], "quench_ps": 14.1, "partly_crystallised": false, "density_g_cm3": 7.623, "optical_permittivity_zz": 4.128, "gap_ev": {"r2scan": 3.143, "hse06": 4.008, "dielectric_dependent_pbe0": 4.675, "dielectric_dependent_pbe0_with_vibrations": 4.542}, "cations": {"Ga": {"anions_around": 4.0, "median_bond_angstrom": 1.905}, "Hf": {"anions_around": 5.964, "median_bond_angstrom": 2.11}}, "largest_force_left_ev_angstrom": 0.037, "structure_from_learned_potential": {"lattice_angstrom": [[11.466, 0.0, 0.0], [0.0, 11.466, 0.0], [0.0, 0.0, 11.466]], "sites_fractional": [["Hf", 0.1394, 0.3852, 0.9334], ["Ga", 0.1621, 0.9081, 0.7206], ["Hf", 0.0466, 0.1665, 0.7585], ["O", 0.0111, 0.1429, 0.3957], ["Ga", 0.9314, 0.3631, 0.0855], ["O", 0.056, 0.3492, 0.7814], ["Ga", 0.1741, 0.7669, 0.4255], ["Hf", 0.5153, 0.5217, 0.7583], ["O", 0.5441, 0.294, 0.5585], ["N", 0.8448, 0.9671, 0.5247], ["O", 0.7227, 0.6324, 0.0393], ["Hf", 0.3866, 0.6213, 0.0303], ["Hf", 0.5954, 0.1463, 0.4426], ["O", 0.2254, 0.0956, 0.3624], ["O", 0.4346, 0.0768, 0.9684], ["O", 0.6255, 0.2603, 0.0846], ["O", 0.4328, 0.8067, 0.3902], ["N", 0.917, 0.9357, 0.2582], ["Ga", 0.9802, 0.9007, 0.5867], ["Hf", 0.006, 0.0835, 0.0242], ["Ga", 0.2708, 0.6579, 0.6272], ["Hf", 0.8562, 0.7953, 0.3879], ["O", 0.5822, 0.5281, 0.5879], ["O", 0.1317, 0.0761, 0.89], ["Hf", 0.757, 0.9731, 0.1957], ["N", 0.8802, 0.3658, 0.2374], ["O", 0.0746, 0.5411, 0.3337], ["Ga", 0.1403, 0.2381, 0.3834], ["Hf", 0.3716, 0.9786, 0.3683], ["O", 0.6231, 0.3749, 0.8077], ["O", 0.7587, 0.225, 0.4092], ["Hf", 0.8733, 0.1404, 0.5042], ["N", 0.6954, 0.8218, 0.2773], ["N", 0.1385, 0.5655, 0.6593], ["O", 0.8452, 0.6452, 0.2751], ["O", 0.9945, 0.4096, 0.4996], ["Hf", 0.5167, 0.1038, 0.1114], ["O", 0.2535, 0.4974, 0.0172], ["Hf", 0.8956, 0.5003, 0.3633], ["Hf", 0.7485, 0.6033, 0.5974], ["O", 0.2907, 0.9546, 0.8043], ["O", 0.6518, 0.9839, 0.0464], ["O", 0.227, 0.2022, 0.717], ["N", 0.0483, 0.2624, 0.0264], ["Hf", 0.5867, 0.4554, 0.4259], ["Hf", 0.3104, 0.1219, 0.8604], ["O", 0.5598, 0.9745, 0.4651], ["O", 0.8382, 0.11, 0.0817], ["N", 0.2409, 0.3302, 0.482], ["O", 0.8932, 0.6485, 0.4906], ["Hf", 0.7179, 0.2933, 0.2378], ["O", 0.0387, 0.4876, 0.056], ["O", 0.0751, 0.0309, 0.6441], ["O", 0.3857, 0.4117, 0.7001], ["O", 0.3803, 0.2107, 0.1736], ["O", 0.9174, 0.2346, 0.6431], ["O", 0.6554, 0.1033, 0.2621], ["N", 0.196, 0.3296, 0.2457], ["O", 0.4854, 0.5315, 0.9284], ["O", 0.5743, 0.6275, 0.3748], ["Hf", 0.35, 0.2729, 0.6147], ["O", 0.2768, 0.6264, 0.1974], ["O", 0.7588, 0.466, 0.4738], ["Hf", 0.1517, 0.4902, 0.4944], ["Hf", 0.1583, 0.4987, 0.1827], ["Hf", 0.4009, 0.644, 0.3245], ["N", 0.2644, 0.6373, 0.4573], ["O", 0.5472, 0.9083, 0.7296], ["O", 0.9168, 0.9266, 0.9776], ["O", 0.6815, 0.1668, 0.8629], ["O", 0.1314, 0.0704, 0.1505], ["O", 0.2733, 0.8224, 0.6352], ["Ga", 0.9226, 0.825, 0.8543], ["Hf", 0.078, 0.9857, 0.3124], ["Hf", 0.6912, 0.9228, 0.6288], ["Hf", 0.6003, 0.2249, 0.715], ["O", 0.4129, 0.4643, 0.3554], ["N", 0.9373, 0.6688, 0.886], ["O", 0.2647, 0.2605, 0.9646], ["O", 0.914, 0.1228, 0.8607], ["N", 0.0247, 0.815, 0.7212], ["N", 0.7017, 0.7737, 0.5344], ["O", 0.6687, 0.4656, 0.2566], ["O", 0.7835, 0.9101, 0.7844], ["O", 0.4964, 0.6539, 0.1641], ["Hf", 0.7942, 0.5711, 0.8917], ["Ga", 0.5952, 0.811, 0.4099], ["Ga", 0.2119, 0.2166, 0.1213], ["Hf", 0.4095, 0.8259, 0.7784], ["N", 0.8733, 0.5256, 0.71], ["O", 0.6859, 0.1162, 0.6042], ["O", 0.6715, 0.623, 0.7724], ["O", 0.4081, 0.6594, 0.713], ["N", 0.0389, 0.8472, 0.4424], ["O", 0.8161, 0.4003, 0.9677], ["Ga", 0.0086, 0.6351, 0.7358], ["Ga", 0.9496, 0.3963, 0.6583], ["O", 0.4143, 0.1534, 0.4436], ["O", 0.4441, 0.1644, 0.7364], ["Ga", 0.6863, 0.3096, 0.9454], ["Hf", 0.7713, 0.027, 0.9213], ["Hf", 0.3687, 0.2938, 0.3282], ["Hf", 0.6774, 0.6445, 0.2019], ["O", 0.4452, 0.9923, 0.223], ["O", 0.3831, 0.7631, 0.9367], ["O", 0.5553, 0.2928, 0.3338], ["O", 0.2293, 0.8763, 0.3184]]}, "structure_after_r2scan": {"lattice_angstrom": [[11.667, -0.119, 0.184], [-0.119, 11.32, 0.156], [0.184, 0.156, 11.353]], "sites_fractional": [["Hf", 0.1395, 0.3835, 0.9306], ["Ga", 0.1628, 0.9073, 0.7183], ["Hf", 0.0502, 0.1634, 0.7562], ["O", 0.0147, 0.1454, 0.3991], ["Ga", 0.9298, 0.3668, 0.0804], ["O", 0.057, 0.3472, 0.7777], ["Ga", 0.1657, 0.761, 0.4142], ["Hf", 0.5127, 0.5238, 0.7577], ["O", 0.545, 0.2945, 0.5576], ["N", 0.8494, 0.9706, 0.5277], ["O", 0.7208, 0.642, 0.0376], ["Hf", 0.3924, 0.6169, 0.0323], ["Hf", 0.5951, 0.1419, 0.4423], ["O", 0.2328, 0.1054, 0.3573], ["O", 0.4262, 0.0732, 0.9757], ["O", 0.6232, 0.26, 0.0827], ["O", 0.434, 0.8036, 0.392], ["N", 0.9223, 0.9515, 0.2527], ["Ga", 0.9839, 0.9054, 0.5841], ["Hf", 0.0016, 0.0836, 0.0298], ["Ga", 0.2691, 0.6612, 0.6223], ["Hf", 0.8547, 0.7969, 0.3896], ["O", 0.5845, 0.5262, 0.5891], ["O", 0.1258, 0.0688, 0.8926], ["Hf", 0.7617, 0.9777, 0.1917], ["N", 0.8782, 0.3709, 0.2355], ["O", 0.0756, 0.5442, 0.3306], ["Ga", 0.1432, 0.2422, 0.3866], ["Hf", 0.368, 0.9747, 0.3792], ["O", 0.6198, 0.374, 0.8031], ["O", 0.7551, 0.2286, 0.4074], ["Hf", 0.8702, 0.1464, 0.5018], ["N", 0.6991, 0.8246, 0.2776], ["N", 0.1352, 0.5685, 0.6599], ["O", 0.8444, 0.6486, 0.2743], ["O", 0.9914, 0.4105, 0.5015], ["Hf", 0.5194, 0.1015, 0.1089], ["O", 0.2563, 0.4959, 0.0142], ["Hf", 0.8979, 0.5029, 0.3619], ["Hf", 0.7489, 0.6001, 0.5974], ["O", 0.286, 0.9486, 0.8078], ["O", 0.6498, 0.9873, 0.0477], ["O", 0.2285, 0.2019, 0.7247], ["N", 0.0387, 0.263, 0.0203], ["Hf", 0.5879, 0.4512, 0.4281], ["Hf", 0.3051, 0.1151, 0.8669], ["O", 0.5639, 0.9686, 0.4717], ["O", 0.8326, 0.1195, 0.076], ["N", 0.2396, 0.3303, 0.4872], ["O", 0.8954, 0.65, 0.4901], ["Hf", 0.7178, 0.2943, 0.233], ["O", 0.0439, 0.4888, 0.0516], ["O", 0.0855, 0.0328, 0.6377], ["O", 0.3875, 0.4105, 0.7026], ["O", 0.3876, 0.2172, 0.171], ["O", 0.9189, 0.2283, 0.6437], ["O", 0.6599, 0.1019, 0.2636], ["N", 0.2007, 0.3311, 0.2443], ["O", 0.4913, 0.5266, 0.9316], ["O", 0.574, 0.628, 0.3771], ["Hf", 0.3506, 0.272, 0.6172], ["O", 0.2839, 0.622, 0.1972], ["O", 0.7581, 0.4669, 0.4716], ["Hf", 0.1487, 0.4891, 0.4969], ["Hf", 0.1605, 0.4988, 0.1784], ["Hf", 0.4042, 0.6396, 0.3245], ["N", 0.2606, 0.6375, 0.4526], ["O", 0.5473, 0.9066, 0.7308], ["O", 0.9021, 0.9219, 0.9879], ["O", 0.6828, 0.1662, 0.8581], ["O", 0.1356, 0.0748, 0.1461], ["O", 0.2755, 0.8272, 0.6303], ["Ga", 0.9195, 0.8254, 0.8595], ["Hf", 0.08, 0.9935, 0.3112], ["Hf", 0.6933, 0.9205, 0.6298], ["Hf", 0.5956, 0.222, 0.7145], ["O", 0.4174, 0.4597, 0.3634], ["N", 0.9317, 0.6659, 0.888], ["O", 0.26, 0.2574, 0.9663], ["O", 0.9168, 0.1168, 0.8599], ["N", 0.0234, 0.8176, 0.7223], ["N", 0.7069, 0.7733, 0.5304], ["O", 0.6675, 0.4663, 0.2554], ["O", 0.782, 0.9065, 0.7854], ["O", 0.5011, 0.6529, 0.164], ["Hf", 0.786, 0.5728, 0.8915], ["Ga", 0.595, 0.8085, 0.4114], ["Ga", 0.2276, 0.2146, 0.1271], ["Hf", 0.4059, 0.8256, 0.7744], ["N", 0.87, 0.5232, 0.7114], ["O", 0.6836, 0.1146, 0.6041], ["O", 0.6703, 0.6254, 0.7693], ["O", 0.4047, 0.6592, 0.7072], ["N", 0.0364, 0.8472, 0.4368], ["O", 0.8096, 0.4032, 0.9683], ["Ga", 0.0047, 0.6353, 0.7365], ["Ga", 0.9457, 0.393, 0.6643], ["O", 0.414, 0.1484, 0.4563], ["O", 0.4405, 0.161, 0.7411], ["Ga", 0.6847, 0.309, 0.9396], ["Hf", 0.7716, 0.0267, 0.9178], ["Hf", 0.3722, 0.2868, 0.3305], ["Hf", 0.6787, 0.6474, 0.2031], ["O", 0.4487, 0.0, 0.2364], ["O", 0.3854, 0.7592, 0.935], ["O", 0.5536, 0.2877, 0.3311], ["O", 0.2299, 0.8822, 0.3177]]}, "run_times": ["r²SCAN and HSE06 on the channel's crystal in our DFT code (8 atoms): 8 s on 16 vCPUs (Intel Xeon).", "melt, quench and vibrations of the glass with PET-MAD, 6 runs (107 atoms): 1,908 to 2,082 s each on 4 vCPUs (AMD EPYC).", "r²SCAN relaxation of the glass in our DFT code, 6 runs (107 atoms): 168 to 627 s each on 16 vCPUs (AMD EPYC, Intel Xeon).", "levels of the glass in our DFT code, once with HSE06 and twice with dielectric-dependent PBE0, 6 runs (107 atoms): 485 to 1,202 s each on 16 vCPUs (AMD EPYC, Intel Xeon).", "melt and quench of the insulator on the channel with PET-MAD, 10 runs (278 atoms): 1,210 to 4,407 s each on 16 vCPUs (AMD EPYC).", "r²SCAN relaxation of the stack in our DFT code, 10 runs (374 atoms): 203 to 678 s each on 16 vCPUs (AMD EPYC, Intel Xeon)."]}